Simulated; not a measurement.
{"formula": "Zn3(PO4)2·4H2O", "space_group": "P-1", "property": "electric field gradients and quadrupole couplings", "method": {"name": "r²SCAN", "program": "dft", "known_error": "In our tests on 74 crystals, 83 quadrupole couplings of various elements lay typically 10% from the measured ones, and within 25% four times in five, though small ones can be far off."}, "notes": ["The gradients are for atoms at rest. Vzz is the tensor's principal value of largest size. A coupling is the size of eQVzz/h, for the isotope's tabulated quadrupole moment Q (Stone, IAEA, INDC(NDS)-0833, 2021). A site's number counts its element's sites in the structure's order.", "Our tests had no ²H. Where water or a CH₃, NH₃ or NH₄ group turns, a measured coupling is an average, and can be far smaller.", "The remaining notes are on the crystal's structure and ground state.", "The gap in r²SCAN is typically 20 to 30% too narrow, by our tests."], "caution": "Some of these results are doubtful; see the notes after them.", "values": {"sites": {"Zn1": {"Vzz_1e21_V_per_m2": -3.45, "asymmetry": 0.35, "Vzz_axis": "towards a neighbouring O", "isotope": "67Zn", "quadrupole_coupling_size_MHz": 10.2, "highest_NQR_line_MHz": 2.98}, "Zn2": {"Vzz_1e21_V_per_m2": 2.94, "asymmetry": 0.52, "Vzz_axis": "at 59° to its shortest bond (to O)", "isotope": "67Zn", "quadrupole_coupling_size_MHz": 8.69, "highest_NQR_line_MHz": 2.49}, "H1": {"Vzz_1e21_V_per_m2": 3.49, "asymmetry": 0.07, "isotope": "2H", "quadrupole_coupling_size_MHz": 0.241, "highest_NQR_line_MHz": 0.185}, "H2": {"Vzz_1e21_V_per_m2": 3.28, "asymmetry": 0.08, "isotope": "2H", "quadrupole_coupling_size_MHz": 0.226, "highest_NQR_line_MHz": 0.174}, "H3": {"Vzz_1e21_V_per_m2": 3.15, "asymmetry": 0.16, "isotope": "2H", "quadrupole_coupling_size_MHz": 0.218, "highest_NQR_line_MHz": 0.172}, "H4": {"Vzz_1e21_V_per_m2": 3.35, "asymmetry": 0.12, "isotope": "2H", "quadrupole_coupling_size_MHz": 0.231, "highest_NQR_line_MHz": 0.181}, "P": {"Vzz_1e21_V_per_m2": 1.22, "asymmetry": 0.59}, "O1": {"Vzz_1e21_V_per_m2": 9.9, "asymmetry": 0.58, "isotope": "17O", "quadrupole_coupling_size_MHz": 6.13, "highest_NQR_line_MHz": 1.74}, "O2": {"Vzz_1e21_V_per_m2": 8.7, "asymmetry": 0.9, "isotope": "17O", "quadrupole_coupling_size_MHz": 5.39, "highest_NQR_line_MHz": 1.45}, "O3": {"Vzz_1e21_V_per_m2": -13.0, "asymmetry": 0.7, "isotope": "17O", "quadrupole_coupling_size_MHz": 8.07, "highest_NQR_line_MHz": 2.24}, "O4": {"Vzz_1e21_V_per_m2": 8.97, "asymmetry": 0.63, "isotope": "17O", "quadrupole_coupling_size_MHz": 5.55, "highest_NQR_line_MHz": 1.56}, "O5": {"Vzz_1e21_V_per_m2": -11.1, "asymmetry": 0.96, "isotope": "17O", "quadrupole_coupling_size_MHz": 6.89, "highest_NQR_line_MHz": 1.83}, "O6": {"Vzz_1e21_V_per_m2": 9.31, "asymmetry": 0.53, "isotope": "17O", "quadrupole_coupling_size_MHz": 5.76, "highest_NQR_line_MHz": 1.65}}}, "structure": {"cell": {"a": 5.321, "b": 5.786, "c": 7.502, "alpha": 92.36, "beta": 95.9, "gamma": 90.2}, "sites": [["Zn", "1a", 0, 0, 0], ["Zn", "2i", 0.3027, 0.2449, 0.4033], ["H", "2i", 0.2388, 0.4062, 0.0337], ["H", "2i", 0.2514, 0.3044, 0.8353], ["H", "2i", 0.2518, 0.7735, 0.7631], ["H", "2i", 0.4059, 0.7711, 0.9538], ["P", "2i", 0.1709, 0.7442, 0.3677], ["O", "2i", 0.1099, 0.2837, 0.6062], ["O", "2i", 0.201, 0.9613, 0.2538], ["O", "2i", 0.234, 0.7651, 0.8923], ["O", "2i", 0.2625, 0.5289, 0.267], ["O", "2i", 0.2706, 0.2657, 0.9624], ["O", "2i", 0.3318, 0.7868, 0.5489]], "relaxed_in": "r²SCAN", "starting_structure": "a guess, made by putting other elements into another crystal's structure, and relaxing or resizing it with learned potentials"}, "ground_state": {"method": "r²SCAN", "program": "dft", "energy_above_hull_meV_per_atom": 0, "magnetic_order": "none"}, "notes_on_the_results": {"notes": ["Where the asymmetry is near 1, Vzz's sign and axis say little.", "The remaining notes are on the crystal's structure and ground state.", "Learned potentials relaxed some other structures of this formula and put them higher, and DFT didn't calculate them, so one may still be lower."]}, "run_times": {"this_property": ["r²SCAN single point with electric field gradients (25 atoms, 168 k-points): 12 s on 16 vCPUs (Intel Xeon)."]}}